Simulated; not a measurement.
{"formula": "Na3Ac2BiS6", "space_group": "C2/m", "property": "spin–orbit splittings at the band edges", "method": {"name": "r²SCAN with spin–orbit coupling", "program": "dft", "known_error": "In our tests on 11 semiconductors with no atom heavier than tellurium, r²SCAN's split-off energies were typically 5% under the measured ones (in Carrier and Wei, arXiv:cond-mat/0403409), while its gaps are usually too narrow, and its spin splittings have had only one test against measurement (Sakano et al., arXiv:1205.3005)."}, "notes": ["The bands, and so the gap, were made self-consistent with spin–orbit coupling, with no atom moved.", "The crystal has an inversion, which with time reversal keeps every level twofold, so no band's spins are split.", "Coordinates of k are in the reciprocal axes of the conventional cell.", "The remaining notes are on the crystal's structure and ground state.", "Without spin–orbit coupling, the gap in r²SCAN+rVV10 of a compound of Pb, Bi or Po can be far wider than the real one, as it is in PbTe and Bi₂Te₃.", "With spin–orbit coupling a gap in r²SCAN+rVV10 is usually too narrow, so it needn't be nearer the real one than the gap without."], "values": {"r²SCAN_gap_without_the_coupling_eV": 3.21, "r²SCAN_gap_with_the_coupling_eV": 2.52, "valence_top_at": "near k = (0.25, 0, 0.3)", "conduction_bottom_at": "zone-boundary point k = (0, 1, 0)", "valence_spin_splitting_meV": 0, "valence_spin_splitting_coefficient_α_eV_Å": 0, "conduction_spin_splitting_meV": 0, "conduction_spin_splitting_coefficient_α_eV_Å": 0}, "structure": {"cell": {"a": 7.339, "b": 12.72, "c": 7.061, "beta": 110.12}, "sites": [["Na", "2a", 0, 0, 0], ["Na", "4g", 0, 0.3401, 0], ["Bi", "2d", 0, 0.5, 0.5], ["Ac", "4h", 0, 0.1673, 0.5], ["S", "4i", 0.2588, 0, 0.741], ["S", "8j", 0.2418, 0.3398, 0.7457]], "relaxed_in": "r²SCAN+rVV10", "starting_structure": "a calculated one from the Alexandria database"}, "ground_state": {"method": "r²SCAN+rVV10", "program": "dft", "energy_above_hull_meV_per_atom": 5, "magnetic_order": "none"}, "notes_on_the_results": {"notes": ["Without the coupling, neither edge is a threefold level that lies clear of the other bands, so no split-off energy is given."]}, "run_times": {"this_property": ["r²SCAN single point, 2 runs (12 atoms): 15 s (36 k-points) and 41 s (135 k-points) on 4 vCPUs (Intel Xeon).", "r²SCAN single point with band energies, 3 runs (12 atoms, 36 k-points): from 10 s (bands at 53 k-points) to 23 s (bands at 80 k-points) on 16 vCPUs (Intel Xeon), summing to 44 s.", "r²SCAN+SOC single point with band energies (12 atoms, 36 k-points, with a search for the band edges over many further k-points): 3.1 min on 16 vCPUs (AMD EPYC).", "Together these used 66 vCPU-minutes."]}}